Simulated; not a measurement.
{"formula": "Ag12ZnAl3", "space_group": "P4/mmm", "property": "orbital make-up of the electronic states", "method": {"name": "r²SCAN, with Löwdin's projections of the states", "program": "our DFT code", "known_error": "In our tests on 61 crystals, our DFT code and VASP agreed within 0.05 eV on a centre and 1 point on a share nine times in ten, but another choice of orbitals often changes a share by 10 to 60% of itself, and typically moves a centre by 0.1 eV, or by 0.3 for an early metal's d and 0.7 for a metal's p."}, "notes": ["Our DFT code projects the states on free atoms' orbitals, made orthogonal by Löwdin's method, and our own script averages over energy, so counts and shares are approximate.", "A shell's centre is the mean energy of the middle 80% of its filled states, over all its element's atoms, and its marks are the means around their 10% and 90% points. Its count includes its share of the bonds, so a formally empty shell has one too.", "In our tests against measurement (in arXiv:1505.05245 and arXiv:2007.11150), r²SCAN put the d states of Zn and Cd 1.6 to 3.2 eV too high.", "Energies are from the Fermi level, and states are counted down to −12 eV, or −17 for Zn 3d and Al 3p. A shell may have gaps between its marks, so its centre is a mean and needn't be a level. Weight in a distant band can pull a mark far out, and the centre too.", "Densities of states are of both spins, and are converged to about 5%, except beside narrow peaks and in dips. Those at the Fermi level are averaged over about 0.1 eV, so beside a steep edge they take in its tail."], "caution": "Some of these results are doubtful; see the notes after them.", "structure": {"cell": {"a": 4.067, "c": 16.072}, "sites": [["Ag", "1a", 0, 0, 0], ["Ag", "1b", 0, 0, 0.5], ["Ag", "2g", 0, 0, 0.2491], ["Ag", "4i", 0, 0.5, 0.1245], ["Ag", "4i", 0, 0.5, 0.3745], ["Zn", "1c", 0.5, 0.5, 0], ["Al", "1d", 0.5, 0.5, 0.5], ["Al", "2h", 0.5, 0.5, 0.249]], "relaxed_in": "r²SCAN", "starting_structure": "a calculated one from the Alexandria database"}, "values": {"filled_shells": {"Ag 4d": {"electrons_per_atom": 9.8, "centre_eV": -5.24, "lower_mark_eV": -6.6, "upper_mark_eV": -3.9}, "Zn 3d": {"electrons_per_atom": 10.0, "centre_eV": -7.73, "lower_mark_eV": -7.8, "upper_mark_eV": -7.0}, "Al 3p": {"electrons_per_atom": 2.6, "centre_eV": -3.49, "lower_mark_eV": -6.8, "upper_mark_eV": -0.4}}, "states_at_the_fermi_level_per_eV_per_atom": 0.29, "mean_states_per_eV_per_atom_in_ranges_from_the_fermi_level": {"−1.5 to 0 eV": 0.3, "−0.3 to 0 eV": 0.3, "0 to 0.3 eV": 0.29, "0 to 1.5 eV": 0.26}, "shares_at_the_fermi_level_percent": {"Al 3p": 39, "Ag 4d": 13, "the rest": 48}, "states_at_the_fermi_level_per_eV_per_atom_of_its_element": {"Ag 4d": 0.05, "Zn 3d": 0.004, "Al 3p": 0.59}}, "ground_state": {"method": "r²SCAN", "program": "our DFT code", "energy_above_hull_meV_per_atom": 43, "magnetic_order": "none"}, "notes_on_the_results": {"notes": ["Within 1.5 eV of the Fermi level the density of states, per eV and atom and averaged over about 0.1 eV, is highest (0.33) at −1.05 eV. Within 1.5 eV of the Fermi level it is lowest (0.21) at +0.80 eV.", "The rest of the states lies in shells that aren't named, such as most elements' outer s, or in no orbital, as between the atoms. At the Fermi level it is so large that the named shells are a poor description. Most metals' empty p shells aren't projected on, so their neighbours' counts and shares take in part of that weight."]}, "run_times": {"this_property": ["Our DFT code, r²SCAN single point with density of states (16 atoms, 243 k-points, 1,024-point k-mesh for the density of states): 22 s on 16 vCPUs (AMD EPYC)."]}}